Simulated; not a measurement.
{"formula": "ZrNi12Al3", "space_group": "P4/mmm", "property": "relaxed structure and formation energy", "method": {"name": "r²SCAN", "program": "dft", "known_error": "On magnetic metals in our tests, it missed measured formation enthalpies by 0.08 eV per atom and volumes by 2% on average. Its competing phases and elements may have used any of our builds. Put on one zero, their energies agreed within 0.13 meV per atom in nine of ten, but about one magnetic run in fifty ended in another state."}, "notes": ["A learned potential took the relaxation's first steps, and DFT finished it. No distortion of lower symmetry was looked for, except any that an order of spins or orbitals brings, so the crystal may be unstable against one.", "The hull is built from a list of measured and predicted phases of these elements, in the same method. Most of those were relaxed by a learned potential and then loosely by DFT, which in a few left the potential's cell as it was.", "In our tests the cohesive energies of 22 transition metals missed by 0.4 eV per atom on average, and a compound carries its elements' errors in proportion.", "The states at the Fermi level are averaged over about 0.1 eV.", "A label such as Ni1 counts that element's sites, in the structure's order.", "The formation energy is relative to ω-Zr (lower in r²SCAN than its usual form), ferromagnetic fcc Ni and fcc Al.", "Our list of phases has no other structure of this formula, so none was compared."], "caution": "Some of these results are doubtful; see the notes after them.", "values": {"formation_energy_eV_per_atom": -0.418, "energy_above_hull_meV_per_atom": 10, "cohesive_energy_eV_per_atom": 4.94, "band_gap_eV": 0.0, "states_at_fermi_level_per_eV_per_atom": 0.57, "unenhanced_sommerfeld_coefficient_mJ_per_K2_per_mol_of_atoms": 1.34, "density_g_per_cm3": 7.96, "volume_Å3_per_atom": 11.42, "magnetic_order": "ferromagnetic", "kind_of_order_is_decided_in_this_method": false, "net_moment_μB_per_formula_unit": 2.4, "dimensions_of_bonding": 3, "is_polar": false, "nearest_neighbours_Å": {"Ni–Al": 2.48, "Ni–Ni": 2.48, "Zr–Ni": 2.55}, "neighbours": {"Zr": "12 Ni (4 at 2.55 and 8 at 2.63 Å) [cuboctahedron]", "Ni1": "4 Zr at 2.55 Å and 8 Ni at 2.63 Å [cuboctahedron]", "Ni2 and Ni3": "8 Ni at 2.48 to 2.49 Å and 4 Al at 2.55 Å [cuboctahedron]", "Ni4": "8 Ni (2 at 2.48, 4 at 2.55 and 2 at 2.63 Å), 2 Al at 2.48 Å and 2 Zr at 2.63 Å [cuboctahedron]", "Ni5": "4 Al (2 at 2.48 and 2 at 2.49 Å) and 8 Ni (2 at 2.48, 2 at 2.49 and 4 at 2.55 Å) [cuboctahedron]", "Al1 and Al2": "12 Ni at 2.48 to 2.55 Å [cuboctahedron]"}, "shortest_distances_of_other_pairs_Å": {"Al–Al": 3.42, "Zr–Zr": 3.6, "Zr–Al": 3.63}, "lowest_mixture_of_other_formulas": [{"formula": "Ni3Al", "space_group": "Pm-3m", "share_of_atoms": 0.75, "formation_energy_eV_per_atom": -0.424, "structure_is_from": "the Materials Project"}, {"formula": "ZrNi3", "space_group": "P6_3/mmc", "share_of_atoms": 0.25, "formation_energy_eV_per_atom": -0.441, "structure_is_from": "the Materials Project"}], "energy_above_that_mixture_meV_per_atom": 10}, "structure": {"cell": {"a": 3.599, "c": 14.107}, "sites": [["Zr", "1a", 0, 0, 0], ["Ni", "1c", 0.5, 0.5, 0], ["Ni", "1d", 0.5, 0.5, 0.5], ["Ni", "2h", 0.5, 0.5, 0.2565], ["Ni", "4i", 0, 0.5, 0.1359], ["Ni", "4i", 0, 0.5, 0.3779], ["Al", "1b", 0, 0, 0.5], ["Al", "2g", 0, 0, 0.2573]], "relaxed_in": "r²SCAN", "before_relaxation": {"source": "a calculated one, made by putting other elements into a structure from the Materials Project or the Crystallography Open Database and relaxing it with the learned potential PET-OMat", "space_group": "P4/mmm", "cell": {"a": 3.624, "c": 14.271}, "sites": [["Zr", "1a", 0, 0, 0], ["Ni", "1c", 0.5, 0.5, 0], ["Ni", "1d", 0.5, 0.5, 0.5], ["Ni", "2h", 0.5, 0.5, 0.2563], ["Ni", "4i", 0, 0.5, 0.1353], ["Ni", "4i", 0, 0.5, 0.3785], ["Al", "1b", 0, 0, 0.5], ["Al", "2g", 0, 0, 0.2573]]}}, "notes_on_the_results": {"notes": ["The magnetic order is undecided, since the lowest states are too close to rank with confidence. DFT often gives a metal weak moments that the real one lacks, so this one's may not be real."]}, "run_times": {"relaxation_and_ground_state": ["The learned potential PET-OMat, first guess at the structure, which DFT may not use (16 atoms): 16 s on 4 vCPUs (AMD EPYC).", "r²SCAN single point, 9 runs (16 atoms): from 13 s (50 k-points, spin-polarised) to 32 s (196 k-points, spin-polarised, light settings) on 4 vCPUs (AMD EPYC), summing to 3.5 min.", "r²SCAN single point, 6 runs: from 15 s (32 atoms, 98 k-points, spin-polarised, light settings) to 2.0 min (32 atoms, 676 k-points, spin-polarised) on 16 vCPUs, summing to 4.0 min.", "r²SCAN relaxation, 2 runs (16 atoms): 20 s (200 k-points, spin-polarised, 4 steps) and 33 s (1,352 k-points, 6 steps) on 16 vCPUs (AMD EPYC).", "r²SCAN single point with band energies (16 atoms, 1,352 k-points, bands at 141 k-points, spin-polarised): 45 s on 16 vCPUs (AMD EPYC).", "Together these used 1.8 vCPU-hours."]}}